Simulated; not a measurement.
{"formula": "In2USnTe4", "space_group": "P2/m", "property": "electric field gradients and quadrupole couplings", "method": {"name": "r²SCAN+rVV10", "program": "dft", "known_error": "In our tests on 74 crystals, none a known magnet or with a U, 83 quadrupole couplings lay typically 10% from the measured ones, but small ones can be far off, and in four salts with nearly degenerate d orbitals Fe's Mössbauer splittings were mostly 1.6 to 3 times too large."}, "notes": ["The gradients are for atoms at rest. Vzz is the tensor's principal value of largest size. A coupling is the size of eQVzz/h, for the isotope's tabulated quadrupole moment Q (Stone, IAEA, INDC(NDS)-0833, 2021). A site's number counts its element's sites in the structure's order.", "Spin–orbit coupling is left out, which can move the gradients at and beside In, U, Sn and Te. In our tests it moved some heavy elements' by next to nothing, and Bi's in Bi₂Se₃ by over half.", "The gradients are those of the magnetic state, whose order, uneven filling of the orbitals or slight distortion can give a site a gradient or an asymmetry that the structure's symmetry forbids. Where it makes a site's atoms differ, the largest is given. An NQR line leaves out the hyperfine field of that order, which would split it.", "The remaining notes are on the crystal's structure and ground state.", "A partly filled 5f shell has several states in r²SCAN, and a calculation can end in one that is up to 0.1 eV per atom above the lowest, with another gap and another ranking of the magnetic orders. In our tests, r²SCAN's volumes for metals with moments on uranium ran from 4% too small to 7% too large.", "DFT can miss strong correlation in the 5f bands of uranium, so the real states at the Fermi level may be quite different.", "r²SCAN+rVV10 can give a metal moments that are too large, or that the real one lacks, and can choose the wrong order."], "caution": "Some of these results are doubtful; see the notes after them.", "structure": {"cell": {"a": 7.815, "b": 4.386, "c": 8.128, "beta": 107.79}, "sites": [["In", "1a", 0, 0, 0], ["In", "1e", 0.5, 0.5, 0], ["U", "1f", 0, 0.5, 0.5], ["Sn", "1g", 0.5, 0, 0.5], ["Te", "2m", 0.2364, 0, 0.7322], ["Te", "2n", 0.2455, 0.5, 0.262]], "relaxed_in": "r²SCAN+rVV10", "starting_structure": "a calculated one from the Alexandria database"}, "values": {"sites": {"In1": {"Vzz_1e21_V_per_m2": 1.78, "asymmetry": 0.75, "Vzz_axis": "towards a neighbouring Te", "isotope": "115In", "quadrupole_coupling_size_MHz": 33.2, "highest_NQR_line_MHz": 5.27}, "In2": {"Vzz_1e21_V_per_m2": -1.51, "asymmetry": 0.23, "Vzz_axis": "at 15° to its shortest bond (to Te)", "isotope": "115In", "quadrupole_coupling_size_MHz": 28.3, "highest_NQR_line_MHz": 4.69}, "U": {"Vzz_1e21_V_per_m2": null}, "Sn": {"Vzz_1e21_V_per_m2": 3.84, "asymmetry": 0.05}, "Te1": {"Vzz_1e21_V_per_m2": 13.8, "asymmetry": 0.4}, "Te2": {"Vzz_1e21_V_per_m2": 14.9, "asymmetry": 0.98}}}, "ground_state": {"method": "r²SCAN+rVV10", "program": "dft", "energy_above_hull_meV_per_atom": 99, "magnetic_order": "antiferromagnetic"}, "notes_on_the_results": {"notes": ["In 10²¹ V/m², Vzz comes out as −4.46 (asymmetry 0.93) at U. That isn't given as a value, since the f shell may be partly filled, and this calculation can't be relied on for which of its orbitals are filled.", "By Löwdin's projections, In1's p orbital along the axis of Vzz holds 0.44 electrons, and the two across it 0.45 each on average; In2's p orbital along the axis of Vzz holds 0.41 electrons, and the two across it 0.38 each on average. These counts move charge from anions to cations, so they compare only between sites with like neighbours, and to about 0.03 electron. In our tests an imbalance of under 0.2 electron followed the gradient poorly.", "At Sn, Te1 and Te2, a coarser mesh of k-points may change the gradient by up to a quarter, or by 0.04 × 10²¹ V/m² where it is small.", "Where the asymmetry is near 1, Vzz's sign and axis say little.", "The remaining notes are on the crystal's structure and ground state.", "The ground state's moments on uranium are the spins alone, without the orbital moments that spin–orbit coupling brings. The real moments on uranium, and their order, may be quite different, and in many such metals they vanish."]}, "run_times": {"this_property": ["r²SCAN+rVV10 single point with electric field gradients, 2 runs (16 atoms, spin-polarised): 2.5 min (168 k-points) and 7.1 min (360 k-points) on 16 vCPUs (Intel Xeon).", "r²SCAN+rVV10 single point (16 atoms, 168 k-points, spin-polarised): 2.9 min on 16 vCPUs (Intel Xeon).", "Together these used 3.3 vCPU-hours."]}}